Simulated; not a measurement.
{"formula": "CuIr2O6", "space_group": "P4_2/mnm", "property": "surface energy and work function", "of": {"face": "(0 0 1)", "termination": "half a plane of CuO2, with IrO2 at 1.56 Å beneath it as cut"}, "method": {"name": "r²SCAN on a slab", "program": "dft", "known_error": "In our r²SCAN tests on four faces of Fe and Ni, work functions were 0.25 to 1.0 eV too low, and Fe's mean surface energy matched measurement; other magnets' are untested."}, "notes": ["The slab was started in the crystal's magnetic order, and no other was tried at the face.", "The surface stress is rough: in our test on one face of a metal, it went from 0.8 to 1.9 N/m with the mesh and the thickness.", "The moments are sizes, for each element's outermost atoms, however deep those lie. Each is within a sphere whose radius is about 0.4 of its atom's shortest bond, so a change in that bond at the face changes the value by that alone.", "The cut leaves half of one plane on each side, and a face that ends in a whole plane can have very different values.", "The cut breaks 10.0 Cu–O (1.99 to 2.01 Å) and 10.0 Ir–O (1.97 Å) bonds per nm², for the two new faces together.", "The slab is bare and stoichiometric. A learned potential (PET-OMat) chose its cut and starting positions, from which r²SCAN relaxed it. A reconstruction may have been missed, and no other thickness was tried.", "The values leave out spin–orbit coupling.", "The remaining notes are on the crystal's structure and ground state.", "Without a U, r²SCAN can turn an insulating oxide or halide with moments into a metal.", "r²SCAN can give a metal moments that are too large, or that the real one lacks, and can choose the wrong order."], "caution": "The crystal's structure or ground state is in some doubt; see the notes after the results.", "values": {"surface_energy_J_per_m2": 1.7, "work_function_eV": 5.59, "tensile_surface_stress_averaged_over_directions_N_per_m": 0.7, "outer_atoms_move_out_from_slab_middle_A": {"O": -0.11, "Cu": -0.14}, "moment_within_spheres_of_topmost_atoms_μB": {"Cu": 0.02}, "their_moment_within_spheres_in_the_crystal_μB": {"Cu": 0.79}}, "structure": {"cell": {"a": 4.479, "c": 9.284}, "sites": [["Cu", "2a", 0, 0, 0], ["Ir", "4e", 0, 0, 0.3327], ["O", "4f", 0.3095, 0.3095, 0], ["O", "8j", 0.3028, 0.3028, 0.3314]], "relaxed_in": "r²SCAN", "starting_structure": "a guess, made by putting other elements into another crystal's structure, and relaxing or resizing it with learned potentials", "slab": {"atoms": 72, "thickness_A": 18.6, "surface_cell": {"a": 4.5, "b": 8.92, "gamma": 90.0}}}, "ground_state": {"method": "r²SCAN", "program": "dft", "energy_above_hull_meV_per_atom": 0, "magnetic_order": "antiferromagnetic"}, "notes_on_the_results": {"notes": ["The remaining notes are on the crystal's structure and ground state.", "In its magnetic order, a distortion strains the crystal by up to 0.4% and shifts atoms by up to 0.03 Å, which is averaged out in the structure that is given."]}, "run_times": {"this_property": ["The learned potential PET-OMat, first guess at the structure, which DFT may not use (36 atoms): 11 s on 4 vCPUs (AMD EPYC).", "The learned potential PET-OMat, screening and relaxations of candidate slabs, 5 runs: from 7 s (at most 96 atoms) to 5.8 min (at most 141 atoms, 3 faces) on 16 vCPUs (AMD EPYC), summing to 15 min.", "r²SCAN relaxation in a fixed cell, 5 runs (spin-polarised, cell with vacuum): from 12 min (108 atoms, 20 k-points, 7 steps) to 25 min (72 atoms, 36 k-points, 13 steps) on 16 vCPUs (AMD EPYC), summing to 85 min.", "r²SCAN single point, 8 runs (spin-polarised): from 1.8 min (36 atoms, 630 k-points) to 15 min (108 atoms, 42 k-points, cell with vacuum) on 16 vCPUs (AMD EPYC), summing to 71 min.", "Together these used 46 vCPU-hours.", "These runs were for 5 cuts of its faces together."]}}